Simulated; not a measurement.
{"formula": "La3PdPt3", "space_group": "Imm2", "property": "optical response and colour of a metal", "method": {"name": "r²SCAN", "program": "dft", "known_error": "In our tests on 21 metals, its reflectance near 633 nm missed the measured one by 4 percentage points in the median, but by 19 to 28 in copper, TiN and AuAl₂, and in an earlier test by 38 in VN."}, "notes": ["The spectrum is that of independent particles, without local fields or spin–orbit coupling. The free electrons' damping isn't calculated, but taken as 0.1 eV. The transitions between bands are smeared by 0.1 eV, and their lifetimes, which would smooth peaks and dips, are left out.", "A reflectance is a flat surface's at normal incidence, and the colour is that of its mirror reflection in daylight. They and ε are means over polarisations. The film is free-standing and has that mean ε, and the sunlight is AM1.5G. The sphere is far smaller than the wavelength, and a value for a range is a mean over photon energy.", "r²SCAN misplaces the f levels of La, so the transitions from or to them are unreliable.", "The lowest plasmon is taken as the first energy at which ε₁ rises through zero with an ε₂ under 2, or under 5 if that zero is sharp. The strongest peak of energy loss can lie far higher. Over 8 eV ε₁ often grazes zero, so the plasmon can be many eV wide, and another zero could have counted. Its energy hasn't been tested against measurement."], "structure": {"cell": {"a": 4.021, "b": 4.259, "c": 19.925}, "sites": [["La", "2a", 0, 0, 0], ["La", "2a", 0, 0, 0.3683], ["La", "2b", 0, 0.5, 0.1804], ["Pd", "2b", 0, 0.5, 0.7521], ["Pt", "2a", 0, 0, 0.5253], ["Pt", "2a", 0, 0, 0.8429], ["Pt", "2b", 0, 0.5, 0.6194]], "relaxed_in": "r²SCAN", "starting_structure": "a calculated one from the Alexandria database"}, "values": {"unscreened_plasma_energy_of_free_electrons_eV": 3.56, "least_unscreened_plasma_energy_over_polarisations_eV": 3.33, "polarisation_of_plasmon_and_onset": "along c", "lowest_plasmon_eV": 11.15, "interband_onset_eV": null, "reflectance_percent": {"450 nm": 49, "550 nm": 46, "633 nm": 44, "650 nm": 44}, "permittivity_at_633_nm": {"ε1": 7.6, "ε2": 15}, "interband_ε2": {"0.5 eV": 48, "0.75 eV": 29, "1 eV": 20, "1.25 eV": 14, "1.5 eV": 13, "2 eV": 15, "3 eV": 16, "5 eV": 8.0}, "colour_CIELAB": {"L*": 74, "a*": -2, "b*": -3, "C*": 4}, "sunlight_absorbed_by_an_opaque_piece_percent": 49, "daylight_through_a_10_nm_film_percent": 26, "width_of_hyperbolic_range_eV": 0.0, "absorption_of_a_small_sphere_in_water_um2_per_um3": {"400 to 700 nm": 12, "700 to 1350 nm": 7.8}, "mean_interband_ε2_from_800_to_2500_nm": 23}, "ground_state": {"method": "r²SCAN", "program": "dft", "energy_above_hull_meV_per_atom": 33, "magnetic_order": "none"}, "notes_on_the_results": {"notes": ["The free electrons' plasma energy is 3.56 eV (3.3 along a, 3.5 along b and 3.8 along c). The plasmon is given for light polarised along c, where the crystal conducts best. That polarisation's ε₁ first rises through zero at 1.44 eV, but with an ε₂ of 10 that is too damped to count as a plasmon. The lowest zero that is sharp, or has little loss, is the plasmon at 11.15 eV.", "Up to 8 eV, the mean ε₂ of the transitions between bands has a local peak of 20 at 2.5 eV. For light polarised along c, the ε₂ of the transitions between bands is already over 1 at 0.3 eV, the lowest energy that is looked at, so no onset is given. A clear window, in which it stays under 1 just above the plasmon, is looked for only where the plasmon lies under 5 eV.", "At 633 nm, depending on the polarisation, it reflects 40% along a, 49% along b and 43% along c, a contrast of 9 points.", "Between 0.5 and 5 eV, a small sphere of it in water absorbs with its most prominent peak at 1.34 eV, where its cross-section for each volume is 9.8 μm² per μm³ and ε is −3.0 + 9.7i for the polarisation that absorbs most. By 5 eV that cross-section has risen further, to 65. The sphere's plasmon needs ε₁ near −3.5 and a small ε₂.", "From 2.68 eV to 3.98 eV, ε₁ is negative for one polarisation and positive for another, and that is the widest of several such stretches. But to count as hyperbolic it has to be larger in size than ε₂ in both, and no such range is 0.05 eV wide. Within that stretch it comes nearest at 3.07 eV, where ε is 4.3 + 17i along a, −4.3 + 17i along b and 0.06 + 14i along c."]}, "run_times": {"this_property": ["r²SCAN single point with independent-particle optics (7 atoms, 432 k-points, 108-point k-mesh for the optics, 158 bands, k·p interpolation between the k-points): 2.0 min on 4 vCPUs (AMD EPYC)."]}}